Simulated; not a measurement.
{"formula": "Ba5Pd2In", "space_group": "I4/mcm", "property": "magnetic moments under pressure", "method": {"name": "r²SCAN, from cells of slightly less and more volume with the shape and atoms relaxed, at 0 K", "program": "dft", "known_error": "In our tests of r²SCAN on three strongly magnetic metals, the net moment's fall with pressure was within 12% of the measured one in two of them, but three times too small in YFe₂, and in 29 crystals whose d ln m/d ln V was 1 or more, another meta-GGA found no magnetic order in half, and typically differed by a factor of two in the rest."}, "caution": "The crystal's structure or ground state is in some doubt; see the notes after the results.", "values": {"log_moment_slope_with_log_volume": 0.19, "hydrostatic_bulk_modulus_GPa": 23.1}, "structure": {"cell": {"a": 8.732, "c": 16.168}, "sites": [["Ba", "4c", 0, 0, 0], ["Ba", "16l", 0.1714, 0.6714, 0.1355], ["Pd", "8h", 0.3837, 0.8837, 0], ["In", "4a", 0, 0, 0.25]], "relaxed_in": "r²SCAN", "starting_structure": "a calculated one from the Alexandria database"}, "ground_state": {"method": "r²SCAN", "program": "dft", "energy_above_hull_meV_per_atom": 0, "magnetic_order": "ferromagnetic", "kind_of_order_is_decided_in_this_method": false}, "notes_on_the_results": {"notes": ["With 2% less and more volume (steps of 0.02 in ln V), and the shape and atoms relaxed, in the same magnetic order, the pressure changes by +0.48 and −0.45 GPa, which is a bulk modulus of 23.1 GPa. Each 1% of volume changes a by 0.31% and c by 0.38%.", "The integral of the spin density's size, which is 0.07 μB per atom, changes by −0.52% when squeezed and by +0.22% when stretched, so d ln m/d ln V is 0.19. The net moment changes by +0.015 and −0.017 μB per formula unit.", "The remaining notes are on the crystal's structure and ground state.", "The magnetic order is undecided, since the lowest states are too close to rank with confidence. DFT often gives a metal weak moments that the real one lacks, so this one's may not be real."]}, "run_times": {"this_property": ["r²SCAN relaxation in a fixed cell, 5 runs (16 atoms, 147 k-points, spin-polarised): from 49 s (1 step) to 82 s (3 steps) on 16 vCPUs (Intel Xeon), summing to 5.5 min."]}}